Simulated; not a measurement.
{"formula": "HfNiSn", "space_group": "F-43m", "property": "the elastic constants, and the bulk, shear and Young's moduli", "method": {"name": "small strains, starting from the crystal as relaxed in OFR2", "program": "VASP 6.6.1", "run_in": "OFR2", "as_run": ["VASP strained the relaxed crystal, in OFR2."], "in_general": "The cell is strained slightly along each independent direction, its atoms are relaxed, and the elastic constants are read from the stresses, in the ground state's own method and magnetic order. The moduli are Hill's means for a dense polycrystal at 0 K. They say how a perfect crystal gives at first, and nothing of when it yields or breaks. Our DFT code, VASP or ABINIT gives the forces and stresses, and our own scripts fit the constants to them. Outside our DFT code they also relax the atoms, and they correct VASP's stress for its cutoff."}, "notes": ["VASP strained the relaxed crystal, in OFR2."], "structure": {"cell": {"a": 6.045}, "sites": [["Hf", "4a", 0, 0, 0], ["Ni", "4c", 0.25, 0.25, 0.25], ["Sn", "4b", 0.5, 0.5, 0.5]], "relaxed_in": "OFR2", "starting_structure": "a calculated one from the Materials Project"}, "values": {"bulk_modulus_in_GPa": 139, "shear_modulus_in_GPa": 85, "Young's_modulus_in_GPa": 212}, "notes_on_the_results": {"notes": ["Elastic constants in GPa (atoms relaxed under strains of about 1%): C₁₁ = 263, C₁₂ = 76.4, C₄₄ = 80.1.", "A polycrystal, by Hill's mean: bulk modulus 139 GPa, shear modulus 85.2 GPa, Young's modulus 212 GPa, Poisson's ratio 0.25."]}, "run_times": {"this_calculation": ["The learned potential PET-OMat, finite-difference Hessian to precondition DFT's relaxation, 2 runs (3 atoms): 11 to 12 s each on 4 vCPUs (AMD EPYC).", "VASP, OFR2 relaxation in a fixed cell for the elastic constants, 2 runs (3 atoms, 17×17×17 k-mesh, 2 steps): 7.9 to 8.4 min each on 32 vCPUs (AMD EPYC).", "Together these used 8.7 vCPU-hours."]}}